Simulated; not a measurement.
{"formula": "Mg2GeSiN4", "space_group": "Pmn2_1", "property": "point defect", "of": {"defect": "Mg vacancy"}, "method": {"name": "HSE06 supercell at one k-point, with the atoms held where r²SCAN left them after a search in PBEsol, and corrected for its size", "program": "VASP 6.6.1, with our DFT code for the band gap and the permittivities, and pydefect 0.10.1 for the correction", "known_error": "This sort of defect wasn't checked systematically, but donors' levels deeper than 0.1 eV were 0.3 eV from measured ones on average, and anion vacancies' 0.5 eV; it binds localised holes less deeply than our study in r²SCAN, by up to 2 eV in the widest gaps."}, "notes": ["Charges from +4 to −2 were calculated, in a supercell of 64 atoms whose images lie 9.8 Å apart. There, at one mean-value k-point, away from Γ, VASP relaxed 39 defect structures with PBEsol, and then, with r²SCAN, the best at each charge that the defect held. A relaxation stops, often at its first step in the second functional, once it is predicted to gain under 4 meV more in the first or 8 meV in the second, and that gain is counted. One that runs out of steps may have up to 50 meV left. The size correction (after Kumagai and Oba) uses a static permittivity of 7.2 to 9.1 by axis.", "At a charge of 0 or above, the vacancy's holes can bond the anions around it in many ways. So further starting structures brought those anions together, or moved one towards the empty site. The most promising new structures, if any, were also relaxed in r²SCAN, and count where it finds them clearly lower. A still lower one isn't ruled out.", "The remaining notes are on the crystal's structure and ground state.", "The gap in r²SCAN is typically 20 to 30% too narrow, by our tests."], "caution": "Some of these results are doubtful; see the notes after them.", "structure": {"cell": {"a": 6.137, "b": 5.701, "c": 5.083}, "sites": [["Mg", "4b", 0.2497, 0.1688, 0], ["Ge", "2a", 0, 0.3494, 0.4904], ["Si", "2a", 0, 0.657, 0.99], ["N", "2a", 0, 0.377, 0.1261], ["N", "2a", 0, 0.6393, 0.6487], ["N", "4b", 0.2395, 0.8121, 0.0858]], "relaxed_in": "r²SCAN", "starting_structure": "a calculated one from the Alexandria database"}, "values": {"host_band_gap_eV": 3.97, "stable_charges": null, "transition_levels": [{"charges": "+4/+2", "above_valence_band_eV": null, "below_conduction_band_eV": null}, {"charges": "+2/0", "above_valence_band_eV": null, "below_conduction_band_eV": null}, {"charges": "0/-1", "above_valence_band_eV": null, "below_conduction_band_eV": null}, {"charges": "-1/-2", "above_valence_band_eV": null, "below_conduction_band_eV": null}]}, "ground_state": {"method": "r²SCAN", "program": "our DFT code", "energy_above_hull_meV_per_atom": 55, "magnetic_order": "none"}, "notes_on_the_results": {"notes": ["VASP then ran HSE06 on eight of the defect's structures and on the perfect cell, with the atoms held. Those are the states that were stable in r²SCAN or might become so, and the hybrid hasn't tested any other charge. The valence-band top is the perfect cell's highest level, moved by r²SCAN's step from its k-point to the true top, and the gap of 4.0 eV is HSE06's by our DFT code.", "The study in r²SCAN has these doubts. A separate search, for the crystal's neutral vacancies, which our DFT code relaxed from a learned potential's guesses, found this defect lower, with a formation energy at the valence-band top of 5.59 eV at a charge of 0. So which charges are stable isn't settled, nor is any level or energy that this undercuts. With the Fermi level at the valence-band top, Ge on Mg's site and a distant vacancy of Ge together cost 2.5 eV less, so there this vacancy may turn into such a pair. By this method a hole also traps itself in the perfect crystal, by perhaps 0.25 eV, so no more than the rest of its depth binds it to the defect. The hybrid ran only on its structures, so a level beside a charge of +4, +2, 0 and −1 isn't settled here either.", "As the Fermi level rises through the gap, the defect's charge seems to go from +4 to +2, then 0, then −1, then −2. (+4/+2) isn't settled, and came out 0.30 eV above the valence-band top and 3.67 eV below the conduction-band bottom. It takes more than one electron at once (negative U), and there the charge +3 lies 0.26 eV higher. (+2/0) isn't settled, and came out 0.38 eV above the valence-band top and 3.59 eV below the conduction-band bottom. It takes more than one electron at once (negative U), and there the charge +1 lies 2.53 eV higher. (0/−1) isn't settled, and came out 0.84 eV above the valence-band top and 3.13 eV below the conduction-band bottom. (−1/−2) isn't settled, and came out 1.87 eV above the valence-band top and 2.10 eV below the conduction-band bottom.", "Counting from the valence-band top, the study from r²SCAN's energies, in the same gap, has (+4/+2) at 0.24 eV; (+2/0) at 0.42 eV; (0/−1) unsettled at 0.59 eV; (−1/−2) at 2.08 eV. That study's energy at a charge of −1 isn't plain r²SCAN's, whose self-interaction tends to spread a carrier. The trapped hole's energy is taken from its orbital, as calculated in the same structure without that carrier. Not all of that study's levels are settled.", "At a charge of −2, its 4 nearest N (at first 2.03 to 2.11 Å away) move about 0.1 Å outwards. At a charge of −1, with one unpaired electron and 80% of the atoms' spin on two N, its 4 nearest N (at first 2.03 to 2.11 Å away) move about 0.1 Å outwards. At a charge of 0, its 4 nearest N (at first 2.03 to 2.11 Å away) move by up to 0.2 Å outwards and 0.4 Å inwards, and two N have formed a bond of 1.62 Å. At a charge of +2, one N atom nearby moves 1.0 Å, and then has 1 N at 1.27 Å, while one other N atom moves 1.0 Å. At a charge of +4, one N atom nearby moves 2.5 Å, into the empty site, and then has 3 N at 1.52 to 1.66 Å.", "At a charge of +2, HSE06 leaves a force of 1.5 eV/Å, net of any in the perfect cell, on an atom, so that state might gain up to some tenths of an eV by relaxing. With self-interaction taken out, the study in r²SCAN traps a hole 2.08 eV from the valence-band top, at a charge of −1. Methods can differ by half an eV or more on such a carrier, even on one structure.", "At a charge of +4 it has in effect become N on Mg's site beside a vacancy of N. No barrier to that change was calculated, so a plain vacancy may persist, with other levels. Only the nearest neighbours are listed, so longer bonds may be left out.", "HSE06 often makes so wide a gap too narrow, by a few tenths of an eV or, in the widest, by over 2 eV, so levels may lie further from one edge or both than is given, and one just inside the true gap may be missed."]}, "run_times": {"this_property": ["Our DFT code, r²SCAN single point (16 atoms, 54 k-points): 10 s on 4 vCPUs (Intel Xeon 6975P-C).", "Our DFT code, HSE06 single point (16 atoms, 36 k-points): 36 s on 16 vCPUs (Intel Xeon).", "Our DFT code, r²SCAN single point with band energies (16 atoms, 108 k-points, bands at 4 k-points): 10 s on 4 vCPUs (AMD EPYC 9R45).", "Our DFT code, r²SCAN DFPT Γ-point phonons, permittivity and Born charges with their ground state (16 atoms, 54 k-points, further k-points of its own for the field's response): 78 s on 4 vCPUs (AMD EPYC 9R45).", "pydefect, finite-size charge corrections, 44 runs: 2 to 4 s each on 4 vCPUs, summing to 1.8 min.", "Its runs, timed or not, include those on the perfect crystal, and the semilocal search for the defect's structures."]}}